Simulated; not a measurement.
{"formula": "Na3PuO4(OH)2", "space_group": "Fdd2", "property": "relaxed structure and formation energy", "method": {"name": "r²SCAN", "program": "dft", "known_error": "On compounds of Pa to Cm in our tests, with or without rVV10, it missed over 50 measured formation enthalpies by 0.07 to 0.08 eV per atom and 147 volumes by 2.2% on average."}, "notes": ["A learned potential took the relaxation's first steps, and DFT finished it. No distortion of lower symmetry was looked for, except any that an order of spins or orbitals brings, so the crystal may be unstable against one.", "The values with spin–orbit coupling rest on a further run, with no atom moved and the spins started along c. All the others leave it out. With Pa to Cm we haven't tested the coupling's effect on the formation energy against measurement, and it can differ much between functionals and between programs.", "The hull is built from a list of measured and predicted phases of these elements, in the same method. Most of those were relaxed by a learned potential and then loosely by DFT, which in a few left the potential's cell as it was.", "In our tests the cohesive energies of Th to Cm missed by up to 1 eV per atom.", "The density takes Pu's mass number as 244.", "A label such as Na1 counts that element's sites, in the structure's order.", "The formation energy is relative to bcc Na, distorted δ-Pu (not its usual form, antiferromagnetic in r²SCAN, unlike the real metal), O₂ molecules and H₂ molecules.", "Our list of phases has no other structure of this formula, so none was compared.", "A partly filled 5f shell has several states in r²SCAN, and a calculation can end in one that is up to 0.1 eV per atom above the lowest, with another gap and another ranking of the magnetic orders.", "The moments on plutonium are the spins alone, without the orbital moment, which opposes the spin and is usually as large or larger. The real moments on plutonium, and their order, may be quite different, or they may vanish.", "Plutonium has no stable isotope, so this crystal is radioactive.", "With spin–orbit coupling a gap in r²SCAN is usually too narrow, so it needn't be nearer the real one than the gap without.", "r²SCAN can choose the wrong magnetic order, or give one to a crystal that really has none."], "caution": "Some of these results are doubtful; see the notes after them.", "structure": {"cell": {"a": 5.915, "b": 19.963, "c": 10.188}, "sites": [["Na", "8a", 0, 0, 0], ["Na", "16b", -0.0042, 0.091, 0.6578], ["Pu", "8a", 0, 0, 0.3349], ["O", "16b", 0.0572, 0.1793, 0.0976], ["O", "16b", 0.1066, 0.1977, 0.715], ["O", "16b", 0.1089, 0.1981, 0.4535], ["H", "16b", 0.004, 0.1376, 0.1356]], "relaxed_in": "r²SCAN", "before_relaxation": {"source": "a guess, made by putting other elements into another crystal's structure, and relaxing or resizing it with learned potentials", "space_group": "Fdd2", "cell": {"a": 5.975, "b": 20.156, "c": 10.136}, "sites": [["Na", "8a", 0, 0, 0], ["Na", "16b", 0.0082, 0.0884, 0.6609], ["Pu", "8a", 0, 0, 0.3366], ["O", "16b", 0.0582, 0.1805, 0.0965], ["O", "16b", 0.1071, 0.1983, 0.7189], ["O", "16b", 0.1136, 0.1985, 0.453], ["H", "16b", 0.0229, 0.1373, 0.134]]}}, "values": {"formation_energy_eV_per_atom": -1.952, "energy_above_hull_meV_per_atom": 0, "cohesive_energy_eV_per_atom": 4.3, "band_gap_eV": 2.3, "gap_is_direct": false, "least_direct_gap_eV": 2.35, "density_g_per_cm3": 4.54, "volume_Å3_per_atom": 12.53, "magnetic_order": "ferromagnetic", "kind_of_order_is_decided_in_this_method": false, "net_moment_μB_per_formula_unit": 1.0, "formation_energy_with_spin_orbit_eV_per_atom": -1.999, "band_gap_with_spin_orbit_eV": 1.84, "dimensions_of_bonding": 3, "is_polar": true, "nearest_neighbours_Å": {"O–H": 0.97, "Pu–O": 1.89, "Na–O": 2.27}, "neighbours": {"Na1": "6 O (2 at 2.38, 2 at 2.39 and 2 at 2.46 Å)", "Na2": "4 O (2 at 2.27, 1 at 2.30 and 1 at 2.33 Å) [NaO₄, with angles of 90 to 130°; 1 more O at 3.06 Å]", "Pu": "6 O (4 at 1.89 and 2 at 2.30 Å) [PuO₆ octahedron, uneven bonds, angles 87 to 93°]", "O1": "1 H at 0.97 Å, 2 Na at 2.27 and 2.39 Å and 1 Pu at 2.30 Å", "O2": "1 Pu at 1.89 Å and 3 Na (1 at 2.27, 1 at 2.30 and 1 at 2.38 Å)", "O3": "1 Pu at 1.89 Å and 2 Na at 2.33 and 2.46 Å", "H": "1 O at 0.97 Å, facing 1 O at 2.03 Å (O–H···O 173°)"}, "shortest_distances_of_other_pairs_Å": {"Na–Na": 3.24, "Na–Pu": 3.4}, "lowest_mixture_of_other_formulas": [{"formula": "Na4PuO4(OH)3·2H2O", "space_group": "P-1", "share_of_atoms": 0.5, "formation_energy_eV_per_atom": -1.634, "structure_is_from": "the Materials Project"}, {"formula": "Na2PuO4", "space_group": "Pbam", "share_of_atoms": 0.333, "formation_energy_eV_per_atom": -2.465, "structure_is_by_analogy": true}, {"formula": "Na5PuO6", "space_group": "C2/m", "share_of_atoms": 0.143, "formation_energy_eV_per_atom": -2.166, "structure_is_by_analogy": true}, {"formula": "O2", "space_group": "C2/m", "share_of_atoms": 0.024, "formation_energy_eV_per_atom": -0.028, "structure_is_from": "the Materials Project"}], "energy_above_that_mixture_meV_per_atom": -4}, "notes_on_the_results": {"notes": ["The lowest orders that were compared lie within 1 meV per magnetic atom of each other, so in this method the crystal would order only below about 10 K, if at all, unless other pairs of spins couple more strongly.", "Through its 6 O, Na1 shares edges with 3 Pu, and corners with 8 Na (Na–O–Na 101 to 115°). Through its 4 O, Na2 shares corners with 6 Na (Na–O–Na 90 to 115°) and 4 Pu. Through its 6 O, Pu shares edges with 3 Na, and corners with 8 Na.", "The magnetic order is undecided, since the lowest states are too close to rank with confidence.", "The band gap runs from the top of the valence bands at a point near k = (0.13, 1, 1) in the minority spin to the bottom of the conduction bands at the zone-boundary point k = (0, 1, 1) in the other. At their nearest, the two edges' k-points lie 0.14 Å⁻¹ apart. The least direct gap within one spin lies at the zone-boundary point k = (0, 1, 1). r²SCAN puts the filled 5f levels of plutonium too high and the empty ones too low, so the real gap may be much wider than r²SCAN's, as it was by 1.5 to 2 eV in our tests of three dioxides. Here k is in the reciprocal axes of the conventional cell."]}, "run_times": {"relaxation_and_ground_state": ["The learned potential PET-OMat, first guess at the structure, which DFT may not use (24 atoms): 8 s on 4 vCPUs (Intel Xeon).", "r²SCAN single point, 5 runs (24 atoms): from 19 s (32 k-points, light settings) to 1.7 min (32 k-points, spin-polarised, light settings) on 4 vCPUs (Intel Xeon), summing to 4.7 min.", "r²SCAN single point, 13 runs (spin-polarised): from 17 s (24 atoms, 4×4×4 k-mesh, light settings) to 3.2 min (48 atoms, 16 k-points, light settings) on 16 vCPUs, summing to 16 min.", "r²SCAN relaxation (24 atoms, 32 k-points, spin-polarised, 9 steps): 2.1 min on 16 vCPUs (Intel Xeon).", "r²SCAN single point with band energies, 4 runs (24 atoms, spin-polarised): from 20 s (20 k-points, bands at 15 k-points) to 1.9 min (135 k-points, bands at 65 k-points) on 16 vCPUs, summing to 3.2 min.", "r²SCAN+SOC single point with band energies, 2 runs (24 atoms, 20 k-points): 2.2 min (bands at 15 k-points) and 20 min (with a search for the band edges over many further k-points) on 16 vCPUs (Intel Xeon).", "Together these used 12 vCPU-hours."]}}